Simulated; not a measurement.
{"formula": "GdCd4O(BO3)3", "space_group": "Cm", "property": "magnetocrystalline anisotropy and orbital moments", "method": {"name": "r²SCAN with spin–orbit coupling, in the projected form, by second variation, and then self-consistently", "program": "dft", "known_error": "On insulators of Gd and Eu in our tests, the results that passed our checks missed the measured anisotropy by up to 0.4 meV for each such atom. r²SCAN has no unique form for spins that can tilt. On 60 random magnets with small cells, in the DFT code but with older PAW data and coarser k-meshes, the spin–orbit part in its multicollinear form, which we trust less, differed from the projected form's by a median of 21%, and had the other sign for 6."}, "notes": ["A half-filled f shell has next to no orbital moment, so its own anisotropy is small. In our tests on gadolinium and on compounds of it and of europium, the results that passed our checks missed the measured anisotropy by up to 0.4 meV for each such atom in insulators, in r²SCAN, and by up to 1.8 in metals, in PBEsol.", "The anisotropy is for 0 K, and includes the dipolar energy. We haven't tested the orbital moments against measurements.", "The remaining notes are on the crystal's structure and ground state.", "The gap in r²SCAN is typically 20 to 30% too narrow, by our tests.", "r²SCAN can choose the wrong magnetic order, or give one to a crystal that really has none."], "structure": {"cell": {"a": 7.934, "b": 15.711, "c": 3.528, "beta": 100.12}, "sites": [["Gd", "2a", 0.0018, 0, -0.0058], ["Cd", "4b", 0.1435, 0.3874, 0.336], ["Cd", "4b", 0.2677, 0.1842, 0.6394], ["B", "2a", 0.3752, 0, 0.7082], ["B", "4b", 0.4579, 0.3036, 0.091], ["O", "2a", 0.2011, 0, 0.5849], ["O", "2a", 0.8224, 0, 0.4209], ["O", "4b", 0.0968, 0.1435, 0.0736], ["O", "4b", 0.298, 0.3255, 0.8963], ["O", "4b", 0.4614, 0.0764, 0.7691], ["O", "4b", 0.4797, 0.232, 0.3158]], "relaxed_in": "r²SCAN", "starting_structure": "a measured one from the Crystallography Open Database"}, "values": {"anisotropy_constant_MJ_per_m3": 0.096, "anisotropy_energy_meV_per_magnetic_atom": 0.13, "easy_axis": "b", "hard_axis": "[−0.09 0 1]", "direction_is_clear_of_the_known_error": false, "orbital_moments_μB": {"spins along b": {"Gd": 0.017}, "spins along [1 0 0.83]": {"Gd": 0.016}}}, "ground_state": {"method": "r²SCAN", "program": "dft", "energy_above_hull_meV_per_atom": 6, "magnetic_order": "antiferromagnetic"}, "notes_on_the_results": {"notes": ["In the calculated order, spins are opposed in all of the Gd–Gd pairs at 3.53 Å. The real crystal's pattern can be another.", "Spin–orbit coupling is added to the collinear state by second variation, and then self-consistently. In r²SCAN the spin moments within atomic spheres are Gd ±6.84 μB. Without spin–orbit coupling, and on a rough k-mesh, the gap is about 2.6 eV. With the coupling, the narrowest in the self-consistent runs is 2.63 eV.", "The easiest direction comes out as b. Spins along [1 0 0.83] cost 0.129 meV per magnetic atom more, and along [−0.09 0 1], the hardest, 0.335. The barrier between the first two is K = 0.096 MJ/m³. K is less than semilocal functionals can miss by for half-filled f shells, so which direction is easier isn't settled.", "In meV per magnetic atom, the energy along [1 0 0.83] less that along b is made of +0.121 from spin–orbit coupling in second variation, +0.004 from making it self-consistent and +0.004 from the dipolar fields between the atoms (without a sample's shape). Half the change in each element's spin–orbit energy is Gd +0.099, Cd +0.005, B +0.000, O +0.003. That splits what two elements cause together equally between them, and would add up to the first part if second order were exact.", "Orbital moments are means over a site's atoms, projected on orthogonalised (Löwdin) atomic orbitals, in second variation, and positive where parallel to the atom's spin.", "The dipolar part is summed over the spin density of the run without spin–orbit coupling. It leaves out each atom's field on itself, taking an atom to be all the points that lie nearest to it. With touching spheres as the atoms, it would be +0.007 meV per magnetic atom, in place of +0.004.", "In its projected form, r²SCAN sees the spin density only along the direction that is being tested, so a tilt of the spins away from that direction has no exchange field.", "The finest k-mesh has 192 points, with a smearing of 0.05 eV. The directions are compared by their free energies at that smearing. The PAW data and the cutoff, of 594 eV, are the defaults of the DFT code."]}, "run_times": {"this_property": ["r²SCAN single point (36 atoms, 24 k-points, spin-polarised): 17 s on 16 vCPUs (Intel Xeon).", "NumPy and SciPy, dipolar sum over the spin density: 17 s on 16 vCPUs (Intel Xeon).", "r²SCAN single point with force-theorem magnetic anisotropy, continued from the converged state, 2 runs (36 atoms, 24 k-points, spin-polarised): 53 s and 3.6 min (192-point k-mesh for the non-self-consistent bands) on 16 vCPUs (Intel Xeon).", "r²SCAN+SOC single point, 4 runs (36 atoms, 192 k-points, non-collinear): 4.9 to 5.3 min each on 16 vCPUs (Intel Xeon), summing to 20 min.", "Together these used 6.8 vCPU-hours."]}}